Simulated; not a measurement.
{"formula": "La3MnGa5O14", "space_group": "P321", "property": "infrared spectrum", "method": {"name": "r²SCAN+U (U = 1.7 eV on Mn), from the harmonic vibrations at Γ and the Born charges, with those charges from Berry phases, and with the electronic permittivity in HSE06", "program": "dft", "known_error": "In our tests of r²SCAN on 200 measured infrared and Raman lines of 41 crystals, half of the frequencies were within 1.6% and nine in ten within 7%, soft ones worst, but no intensity was compared with a measurement; none of those tests was on a magnet."}, "notes": ["In our tests HSE06's electronic permittivity was 5% below the measured one in MnO, and 7 to 25% below PBEsol+U's in four oxides.", "By symmetry, the optical modes are 10A1, seen in Raman spectra alone; 12A2, seen in infrared spectra alone; and 22E, seen in both Raman and infrared spectra.", "Only a few kinds of bond are examined in naming a mode's motion, so it may also stretch others.", "The lines are at their harmonic, transverse frequencies. Stability away from Γ wasn't calculated. Intensities are areas, averaged over directions and for a mole of the formula as it's written. A relative one has the largest as 100, and is null where symmetry forbids the line. Brackets give the direction of the field that is absorbed. Only the main shares of the kinetic energy are given.", "The remaining notes are on the crystal's structure and ground state.", "In our tests on oxides, the gap in r²SCAN with a U missed measured ones by 0.5 eV on average, and was about as often too wide as too narrow.", "r²SCAN+U can choose the wrong magnetic order, or give one to a crystal that really has none."], "caution": "Some of these results are doubtful; see the notes after them.", "values": {"infrared_active_lines": 34, "strongest_line_cm-1": 619, "its_intensity_km_per_mol": 1592, "total_intensity_km_per_mol": 16799, "highest_polar_longitudinal_frequency_cm-1": 763, "lines": [{"frequency_cm-1": 21, "symmetry": "A2 (∥ c)", "relative_intensity": 19, "raman_active": false, "kinetic_energy": "O 69%, La 24%"}, {"frequency_cm-1": 94, "symmetry": "E (⊥ c)", "relative_intensity": 7, "raman_active": true, "kinetic_energy": "La 46%, Ga 41%"}, {"frequency_cm-1": 103, "symmetry": "E (⊥ c)", "relative_intensity": 14, "raman_active": true, "kinetic_energy": "La 84%"}, {"frequency_cm-1": 109, "symmetry": "A2 (∥ c)", "relative_intensity": 4, "raman_active": false, "kinetic_energy": "O 48%, Ga 35%"}, {"frequency_cm-1": 110, "symmetry": "E (⊥ c)", "relative_intensity": 2, "raman_active": true, "kinetic_energy": "La 41%, Ga 38%, O 15%"}, {"frequency_cm-1": 119, "symmetry": "A1", "relative_intensity": null, "raman_active": true, "kinetic_energy": "La 88%"}, {"frequency_cm-1": 120, "symmetry": "E (⊥ c)", "relative_intensity": 18, "raman_active": true, "kinetic_energy": "Ga 45%, La 30%, O 25%"}, {"frequency_cm-1": 147, "symmetry": "A2 (∥ c)", "relative_intensity": 2, "raman_active": false, "kinetic_energy": "La 76%, Ga 16%"}, {"frequency_cm-1": 162, "symmetry": "E (⊥ c)", "relative_intensity": 57, "raman_active": true, "kinetic_energy": "O 64%"}, {"frequency_cm-1": 176, "symmetry": "A1", "relative_intensity": null, "raman_active": true, "kinetic_energy": "Ga 71%, O 28%"}, {"frequency_cm-1": 177, "symmetry": "E (⊥ c)", "relative_intensity": 13, "raman_active": true, "kinetic_energy": "Ga 47%, O 33%, La 20%"}, {"frequency_cm-1": 180, "symmetry": "A2 (∥ c)", "relative_intensity": 10, "raman_active": false, "kinetic_energy": "Ga 57%, O 33%"}, {"frequency_cm-1": 200, "symmetry": "A2 (∥ c)", "relative_intensity": 4, "raman_active": false, "kinetic_energy": "Ga 47%, La 28%, O 25%"}, {"frequency_cm-1": 202, "symmetry": "E (⊥ c)", "relative_intensity": 0, "raman_active": true, "kinetic_energy": "O 48%, Ga 33%"}, {"frequency_cm-1": 209, "symmetry": "A1", "relative_intensity": null, "raman_active": true, "kinetic_energy": "Ga 57%, O 34%"}, {"frequency_cm-1": 234, "symmetry": "E (⊥ c)", "relative_intensity": 79, "raman_active": true, "kinetic_energy": "O 82%, Ga 17%"}, {"frequency_cm-1": 235, "symmetry": "A1", "relative_intensity": null, "raman_active": true, "kinetic_energy": "O 94%"}, {"frequency_cm-1": 240, "symmetry": "E (⊥ c)", "relative_intensity": 0, "raman_active": true, "kinetic_energy": "Ga 62%, O 37%"}, {"frequency_cm-1": 264, "symmetry": "A2 (∥ c)", "relative_intensity": 9, "raman_active": false, "kinetic_energy": "O 49%, Ga 30%, La 21%"}, {"frequency_cm-1": 271, "symmetry": "E (⊥ c)", "relative_intensity": 33, "raman_active": true, "kinetic_energy": "O 55%, Ga 37%"}, {"frequency_cm-1": 298, "symmetry": "E (⊥ c)", "relative_intensity": 61, "raman_active": true, "kinetic_energy": "O 69%, Ga 25%"}, {"frequency_cm-1": 305, "symmetry": "E (⊥ c)", "relative_intensity": 4, "raman_active": true, "kinetic_energy": "O 82%, Ga 16%"}, {"frequency_cm-1": 332, "symmetry": "E (⊥ c)", "relative_intensity": 28, "raman_active": true, "kinetic_energy": "O 70%, Mn 18%"}, {"frequency_cm-1": 334, "symmetry": "A1", "relative_intensity": null, "raman_active": true, "kinetic_energy": "O 79%, Ga 20%"}, {"frequency_cm-1": 359, "symmetry": "E (⊥ c)", "relative_intensity": 51, "raman_active": true, "kinetic_energy": "O 79%"}, {"frequency_cm-1": 399, "symmetry": "A2 (∥ c)", "relative_intensity": 38, "raman_active": false, "kinetic_energy": "Mn 66%, O 17%, Ga 16%"}, {"frequency_cm-1": 428, "symmetry": "E (⊥ c)", "relative_intensity": 29, "raman_active": true, "kinetic_energy": "O 91%", "motion": "stretches Mn–O"}, {"frequency_cm-1": 461, "symmetry": "A2 (∥ c)", "relative_intensity": 88, "raman_active": false, "kinetic_energy": "O 89%"}, {"frequency_cm-1": 466, "symmetry": "E (⊥ c)", "relative_intensity": 19, "raman_active": true, "kinetic_energy": "O 77%, Ga 19%", "motion": "stretches Ga–O"}, {"frequency_cm-1": 485, "symmetry": "E (⊥ c)", "relative_intensity": 44, "raman_active": true, "kinetic_energy": "O 85%"}, {"frequency_cm-1": 499, "symmetry": "A2 (∥ c)", "relative_intensity": 54, "raman_active": false, "kinetic_energy": "O 76%, Ga 19%"}, {"frequency_cm-1": 500, "symmetry": "A1", "relative_intensity": null, "raman_active": true, "kinetic_energy": "O 80%, Ga 20%", "motion": "stretches Ga–O"}, {"frequency_cm-1": 545, "symmetry": "E (⊥ c)", "relative_intensity": 55, "raman_active": true, "kinetic_energy": "O 79%", "motion": "stretches Mn–O"}, {"frequency_cm-1": 585, "symmetry": "A1", "relative_intensity": null, "raman_active": true, "kinetic_energy": "O 98%"}, {"frequency_cm-1": 618, "symmetry": "E (⊥ c)", "relative_intensity": 94, "raman_active": true, "kinetic_energy": "O 91%", "motion": "stretches Ga–O"}, {"frequency_cm-1": 619, "symmetry": "A2 (∥ c)", "relative_intensity": 100, "raman_active": false, "kinetic_energy": "O 84%", "motion": "stretches Ga–O"}, {"frequency_cm-1": 654, "symmetry": "E (⊥ c)", "relative_intensity": 64, "raman_active": true, "kinetic_energy": "O 90%", "motion": "stretches Ga–O"}, {"frequency_cm-1": 667, "symmetry": "A2 (∥ c)", "relative_intensity": 38, "raman_active": false, "kinetic_energy": "O 89%", "motion": "stretches Ga–O"}, {"frequency_cm-1": 672, "symmetry": "A1", "relative_intensity": null, "raman_active": true, "kinetic_energy": "O 91%", "motion": "stretches Ga–O"}, {"frequency_cm-1": 701, "symmetry": "A1", "relative_intensity": null, "raman_active": true, "kinetic_energy": "O 97%", "motion": "stretches Ga–O"}, {"frequency_cm-1": 706, "symmetry": "E (⊥ c)", "relative_intensity": 3, "raman_active": true, "kinetic_energy": "O 89%", "motion": "stretches Ga–O"}, {"frequency_cm-1": 732, "symmetry": "E (⊥ c)", "relative_intensity": 11, "raman_active": true, "kinetic_energy": "O 94%", "motion": "stretches Ga–O"}, {"frequency_cm-1": 753, "symmetry": "A2 (∥ c)", "relative_intensity": 2, "raman_active": false, "kinetic_energy": "O 94%", "motion": "stretches Ga–O"}, {"frequency_cm-1": 770, "symmetry": "A1", "relative_intensity": null, "raman_active": true, "kinetic_energy": "O 95%", "motion": "stretches Ga–O"}]}, "structure": {"cell": {"a": 8.22, "c": 5.08}, "sites": [["La", "3e", 0.4203, 0, 0], ["Mn", "1a", 0, 0, 0], ["Ga", "2d", "1/3", "2/3", 0.4688], ["Ga", "3f", 0.7631, 0, 0.5], ["O", "2d", "1/3", "2/3", 0.8233], ["O", "6g", 0.0773, 0.2122, 0.7702], ["O", "6g", 0.1487, 0.6942, 0.3055]], "relaxed_in": "r²SCAN+U (U = 1.7 eV on Mn)", "starting_structure": "a guess, made by putting other elements into another crystal's structure, and relaxing or resizing it with learned potentials"}, "ground_state": {"method": "r²SCAN+U", "program": "dft", "energy_above_hull_meV_per_atom": 0, "magnetic_order": "antiferromagnetic"}, "notes_on_the_results": {"notes": ["The second strongest line, at 618 cm⁻¹, is 94% as strong as the strongest, so a small error could make them change places.", "The Born charges, as means over directions and each element's atoms, are 4.18 for La, 3.67 for Mn, 2.93 for Ga and −2.20 for O. A line's dipole needn't follow from the mean Born charges, since their principal values run from 3.37 to 5.00 for La, from 2.35 to 3.66 for Ga and from −2.96 to −1.29 for O.", "The polar mode at 21 cm⁻¹ is so soft that a small error in the forces would move it far.", "The lowest vibration at Γ, at 21 cm⁻¹, is too near zero to tell whether the crystal would distort."]}, "run_times": {"this_property": ["r²SCAN+U finite-difference Γ-point phonons with their ground state (46 atoms, 36 k-points, spin-polarised): 8.2 min on 16 vCPUs (AMD EPYC).", "r²SCAN+U single point with Berry-phase polarisation, 24 runs (46 atoms, 48 k-points, spin-polarised): 24 s to 2.8 min each on 16 vCPUs, summing to 34 min.", "HSE06 single point (46 atoms, 9 k-points, spin-polarised): 74 s on 16 vCPUs (Intel Xeon).", "HSE06 DFPT permittivity and Born charges with their ground state (46 atoms, 9 k-points, further k-points of its own for the field's response, spin-polarised): 11 min on 32 vCPUs (Intel Xeon).", "Together these used 17 vCPU-hours."]}}